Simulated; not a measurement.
{"formula": "K3MoCl6", "space_group": "P2_1/c", "property": "band gap", "method": {"name": "HSE06, without phonons or spin–orbit coupling", "program": "dft", "known_error": "In our one test on a magnet of a 4d or 5d metal HSE06's gap was about 2 eV wider than the measured one, and in 44 magnetic insulators of 3d metals it missed by 0.7 eV on average."}, "notes": ["Excitations within a partly filled d shell can absorb light far below this gap.", "An atomic sphere holds only a third to three quarters of a 4d or 5d ion's spin.", "Coordinates of k are in the reciprocal axes of the conventional cell.", "The remaining notes are on the crystal's structure and ground state.", "r²SCAN+U+rVV10 can choose the wrong magnetic order, or give one to a crystal that really has none."], "caution": "The crystal's structure or ground state is in some doubt; see the notes after the results.", "values": {"band_gap_eV": 3.74, "gap_type": "indirect", "valence_top_at": "zone-boundary point k = (0.5, 0.5, 0)", "conduction_bottom_at": "Γ", "least_direct_gap_eV": 3.78, "least_direct_gap_at": "zone-boundary point k = (0.5, 0.5, −0.5)", "sizes_of_the_largest_moments_within_atomic_spheres_μB": {"Mo": 2.13}}, "structure": {"cell": {"a": 12.629, "b": 7.528, "c": 11.953, "beta": 108.36}, "sites": [["K", "4e", 0.0947, 0.0549, 0.355], ["K", "4e", 0.317, 0.5681, 0.2644], ["K", "4e", 0.3181, 0.0706, 0.1143], ["Mo", "2a", 0, 0, 0], ["Mo", "2d", 0.5, 0, 0.5], ["Cl", "4e", 0.0947, 0.2244, 0.5999], ["Cl", "4e", 0.1215, 0.0022, 0.8752], ["Cl", "4e", 0.1317, 0.6818, 0.6524], ["Cl", "4e", 0.3473, 0.7021, 0.0057], ["Cl", "4e", 0.3507, 0.2094, 0.3931], ["Cl", "4e", 0.5004, 0.1357, 0.6895]], "relaxed_in": "r²SCAN+U+rVV10 (U = 2.7 eV on Mo)", "starting_structure": "a calculated one from the Materials Project"}, "ground_state": {"method": "r²SCAN+U+rVV10", "program": "dft", "energy_above_hull_meV_per_atom": 0, "band_gap_eV": 3.84, "magnetic_order": "antiferromagnetic"}, "notes_on_the_results": {"notes": ["The remaining notes are on the crystal's structure and ground state.", "Only estimates put some other structures of this formula higher, so one may still be lower. They rest partly on a stored DFT result in the DFT code's r²SCAN+U, shifted by a fit to the scale of the DFT code's r²SCAN+U+rVV10, and partly on a structure that a learned potential relaxed, and DFT didn't.", "The spins lie 7.1 Å or more apart and hardly couple, so they would be paramagnetic at all but the lowest temperatures.", "The gap in r²SCAN+U+rVV10 may be too narrow, but a U on Mo or W can also open a gap in a crystal that is really a metal."]}, "run_times": {"this_property": ["HSE06 single point with band energies (40 atoms, 9 k-points, bands at 7 k-points, spin-polarised): 70 s on 32 vCPUs (AMD EPYC).", "PBEsol+U single point (40 atoms, 2 k-points, spin-polarised): 26 s on 4 vCPUs (Intel Xeon).", "HSE06 single point (40 atoms, 9 k-points, spin-polarised): 15 min on 32 vCPUs (Intel Xeon).", "Together these used 8.7 vCPU-hours."]}}